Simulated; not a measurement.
{"formula": "K2HgNpCl6", "space_group": "R3", "property": "effective masses", "method": {"name": "r²SCAN+rVV10 without spin–orbit coupling or phonons, as the bare bands' conductivity masses, averaged over each edge's carriers at 300 K", "program": "The DFT code and BoltzTraP2 26.3.1"}, "notes": ["A carrier's mass is the harmonic mean over directions.", "The distance to the next band is the least at one k-point, among the states within 0.1 eV of the edge.", "A density-of-states mass is that of one band with both spins which would hold as many carriers.", "The moments are held in their order, which a real crystal may have lost at 300 K. Another order, even of nearly the same energy, can halve or double a heavy mass.", "In reality an actinide's 5f bands are much changed by spin–orbit coupling and by correlation, which are left out, so the figures for any edge that is made of them are only a rough guide.", "Coordinates of k are in the reciprocal axes of the conventional cell.", "The remaining notes are on the crystal's structure and ground state.", "A partly filled 5f shell has several states in r²SCAN, and a calculation can end in one that is up to 0.1 eV per atom above the lowest, with another gap and another ranking of the magnetic orders.", "The ground state's moments on neptunium are the spins alone, without the orbital moments that spin–orbit coupling brings. The real moments on neptunium, and their order, may be quite different, or they may vanish.", "r²SCAN puts the filled 5f levels of neptunium too high and the empty ones too low, so the real gap may be much wider than r²SCAN's, as it was by 1.5 to 2 eV in our tests of three dioxides.", "With spin–orbit coupling a gap in r²SCAN+rVV10 is usually too narrow, so it needn't be nearer the real one than the gap without.", "r²SCAN+rVV10 can choose the wrong magnetic order, or give one to a crystal that really has none."], "caution": "Some of these results are doubtful; see the notes after them.", "values": {"electron_mass_mₑ": 41, "electron_masses_by_direction_mₑ": {"in the ab plane": 42, "along c": 39}, "electron_density_of_states_mass_mₑ": 16, "effective_density_of_conduction_states_at_300_K_per_cm3": 1.7e+21, "conduction_bottom_at": "zone-boundary point k = (0, 0.5, 1)", "distance_to_the_next_conduction_band_of_its_spin_eV": 0.01, "distance_to_the_conduction_bottom_of_the_other_spin_eV": 0.47, "hole_mass_mₑ": 4.9, "hole_masses_by_direction_mₑ": {"in the ab plane": 5.7, "along c": 3.7}, "hole_density_of_states_mass_mₑ": 3.5, "effective_density_of_valence_states_at_300_K_per_cm3": 1.7e+20, "valence_top_at": "zone-boundary point k = (0, 0, 1.5)", "distance_to_the_next_valence_band_of_its_spin_eV": 0.17, "distance_to_the_valence_top_of_the_other_spin_eV": 0.16}, "structure": {"cell": {"a": 7.475, "c": 21.931}, "sites": [["K", "3a", 0, 0, 0], ["K", "3a", 0, 0, 0.4693], ["Hg", "3a", 0, 0, 0.1649], ["Np", "3a", 0, 0, 0.6512], ["Cl", "9b", 0.0592, 0.7555, 0.5797], ["Cl", "9b", 0.0684, 0.3594, 0.3853]], "relaxed_in": "r²SCAN+rVV10", "starting_structure": "a calculated one from the Alexandria database"}, "ground_state": {"method": "r²SCAN+rVV10", "program": "dft", "energy_above_hull_meV_per_atom": 120, "magnetic_order": "ferromagnetic", "kind_of_order_is_decided_in_this_method": false}, "notes_on_the_results": {"notes": ["HSE06 puts the valence top at zone-boundary point k = (0.5, 0, 0.5), so the holes' masses may differ from these.", "The remaining notes are on the crystal's structure and ground state.", "The magnetic order is undecided, since the lowest states are too close to rank with confidence. The spins lie 7.5 Å or more apart and hardly couple, so they would be paramagnetic at all but the lowest temperatures.", "The gap depends on the order: in r²SCAN+rVV10 and on the same k-points, another state, with opposed spins and no net moment, has a gap that is 0.08 eV wider."], "on_the_method": {"known_error": "We have no test on magnets or on bands as narrow as its electrons' and holes', whose masses depend strongly on the functional, and whose real carriers often hop as small polarons."}}, "run_times": {"this_property": ["r²SCAN+rVV10 single point with band energies, 4 runs (10 atoms, 100 k-points, spin-polarised): from 27 s (bands at 35 k-points) to 2.8 min (bands at 320 k-points) on 16 vCPUs, summing to 8.3 min.", "BoltzTraP2, band interpolation and Boltzmann transport (10 atoms, 10 bands, 248 irreducible k-points): 7 s on 4 vCPUs (Intel Xeon).", "Together these used 2.2 vCPU-hours."]}}